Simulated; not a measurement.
{"formula": "ZrGa2Al6", "space_group": "C2/m", "property": "Bader charges", "method": {"name": "r²SCAN, with Bader's analysis of the density", "program": "our DFT code", "known_error": "In our tests on over 100 crystals, our DFT code's and VASP's mean charges of an element differed by 0.01 e in the median, and by about 0.3 e at most, in perchlorates, where our DFT code's match a calculation with all the electrons."}, "notes": ["Sites are numbered by element in the order of the structure's list, and are given only where an element's atoms differ by 0.05 e or more.", "A Bader charge is not an oxidation state: in a salt it's usually smaller, and in an alloy it also counts how the atoms share the space.", "Our own script averages the atoms' charges, and gives any maximum of the density on a bond between two like atoms of a non-metal or metalloid to those atoms.", "Electrons between the atoms, as in an electride, count as an atom's unless the density has a maximum there."], "values": {"mean_charges_e": {"Zr": 1.03, "Ga": -0.87, "Al": 0.12}, "charges_of_unlike_sites_e": {"Al1": 0.02, "Al2": 0.1, "Al3": 0.24}, "mean_basin_volumes_Å3": {"Zr": 16.1, "Ga": 20.4, "Al": 15.9}}, "structure": {"cell": {"a": 9.819, "b": 3.872, "c": 8.536, "beta": 110.2}, "sites": [["Zr", "2a", 0, 0, 0], ["Ga", "4i", 0.3425, 0, 0.7589], ["Al", "4i", 0.0177, 0, 0.667], ["Al", "4i", 0.3231, 0, 0.1089], ["Al", "4i", 0.333, 0, 0.439]], "relaxed_in": "r²SCAN", "starting_structure": "a calculated one from the Alexandria database"}, "ground_state": {"method": "r²SCAN", "program": "our DFT code", "energy_above_hull_meV_per_atom": 100, "magnetic_order": "none"}, "run_times": {"this_property": ["Our DFT code, r²SCAN single point with Bader charges (9 atoms, 675 k-points): 12 s on 16 vCPUs (AMD EPYC)."]}}